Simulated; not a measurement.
{"formula": "CuScSe2", "space_group": "P2/m", "property": "relaxed structure and formation energy", "method": {"name": "r²SCAN", "program": "dft", "known_error": "On compounds other than oxides and halides in our tests, it missed measured formation enthalpies by 0.06 eV per atom and volumes by 1.6% on average. Its competing phases and elements may have used any of our builds. Put on one zero, their energies agreed within 0.13 meV per atom in nine of ten, but about one magnetic run in fifty ended in another state."}, "notes": ["A learned potential took the relaxation's first steps, and DFT finished it. No distortion of lower symmetry was looked for, except any that an order of spins or orbitals brings, so the crystal may be unstable against one.", "The hull is built from a list of measured and predicted phases of these elements, in the same method. Most of those were relaxed by a learned potential and then loosely by DFT, which in a few left the potential's cell as it was.", "In our tests the cohesive energies of 22 transition metals missed by 0.4 eV per atom on average, and a compound carries its elements' errors in proportion.", "A label such as Sc1 counts that element's sites, in the structure's order.", "The formation energy is relative to fcc Cu, hcp Sc (ferromagnetic in r²SCAN, unlike the real metal; the moments lower that metal by about 40 meV per Sc atom) and trigonal Se.", "r²SCAN puts Cu's and Ag's filled d levels too high, so such a compound's gap is typically 0.6 to 1.1 eV too narrow, and can close."], "caution": "Some of these results are doubtful; see the notes after them.", "values": {"formation_energy_eV_per_atom": -1.286, "energy_above_hull_meV_per_atom": 8, "cohesive_energy_eV_per_atom": 4.53, "band_gap_eV": 0.61, "gap_is_direct": false, "least_direct_gap_eV": 1.09, "density_g_per_cm3": 5.31, "volume_Å3_per_atom": 20.83, "magnetic_order": "none", "dimensions_of_bonding": 3, "is_polar": false, "nearest_neighbours_Å": {"Cu–Se": 2.41, "Sc–Se": 2.69}, "neighbours": {"Cu": "4 Se (2 at 2.41, 1 at 2.43 and 1 at 2.44 Å), 1 Cu at 2.67 Å and 3 Sc (1 at 3.28 and 2 at 3.29 Å) [CuSe₄ tetrahedron]", "Sc1": "6 Se (2 at 2.69 and 4 at 2.72 Å) and 2 Cu at 3.28 Å [ScSe₆ octahedron]", "Sc2": "6 Se (4 at 2.73 and 2 at 2.76 Å) and 4 Cu at 3.29 Å [ScSe₆ octahedron]", "Se1": "2 Cu at 2.43 and 2.44 Å (66° apart) and 3 Sc (1 at 2.69 and 2 at 2.73 Å)", "Se2": "2 Cu at 2.41 Å (108° apart) and 3 Sc (2 at 2.72 and 1 at 2.76 Å)"}, "shortest_distances_of_other_pairs_Å": {"Sc–Sc": 3.89}, "lowest_mixture_of_other_formulas": [{"formula": "Sc2Se3", "space_group": "Fddd", "share_of_atoms": 0.625, "formation_energy_eV_per_atom": -1.97, "structure_is_from": "the Materials Project"}, {"formula": "Cu3Se2", "space_group": "P-42_1m", "share_of_atoms": 0.312, "formation_energy_eV_per_atom": -0.191, "structure_is_from": "the Materials Project"}, {"formula": "Cu", "share_of_atoms": 0.062}], "energy_above_that_mixture_meV_per_atom": 5}, "measured": ["Measured on CuScSe2 (trigonal, P-3): density 5.39 g/cm³ (X-ray)."], "structure": {"cell": {"a": 6.34, "b": 3.901, "c": 6.736, "beta": 90.83}, "sites": [["Cu", "2m", 0.3775, 0, 0.3372], ["Sc", "1a", 0, 0, 0], ["Sc", "1f", 0, 0.5, 0.5], ["Se", "2m", 0.2399, 0, 0.6738], ["Se", "2n", 0.2449, 0.5, 0.1649]], "relaxed_in": "r²SCAN", "before_relaxation": {"source": "a calculated one from the Alexandria database", "space_group": "P2/m", "cell": {"a": 6.375, "b": 3.927, "c": 6.767, "beta": 90.81}, "sites": [["Cu", "2m", 0.3743, 0, 0.3369], ["Sc", "1a", 0, 0, 0], ["Sc", "1f", 0, 0.5, 0.5], ["Se", "2m", 0.2402, 0, 0.6749], ["Se", "2n", 0.245, 0.5, 0.1628]]}}, "notes_on_the_results": {"notes": ["With a gap as narrow as this crystal's, r²SCAN can put the wrong valley lowest, as it does in Ge.", "Through its 4 Se, Cu shares edges with 1 Cu and 3 Sc, and corners with 2 Cu (Cu–Se–Cu 108°) and 6 Sc. Through its 6 Se, Sc1 shares edges with 2 Cu and 6 Sc, and corners with 8 Cu. Through its 6 Se, Sc2 shares edges with 4 Cu and 6 Sc, and corners with 4 Cu.", "The crystal lies 8 meV per atom above another structure of this formula, one from the Materials Project in space group C2/m. That structure has a formation energy of −1.293 eV per atom and 20.8 Å³ per atom, and is listed with 8 atoms in its primitive cell. On its own mesh of k-points, that structure's gap is 0.9 eV in r²SCAN (a full calculation, which looks between those k-points, may find it up to 1 eV narrower, or closed).", "No moments survive from a start with parallel spins.", "The band gap is indirect, from Γ to the zone-boundary point k = (0.5, 0.5, −0.5). The least direct gap lies at Γ. Here k is in the reciprocal axes of the conventional cell."]}, "run_times": {"relaxation_and_ground_state": ["The learned potential PET-MAD, first guess at the structure, which DFT may not use (8 atoms): 18 s on 4 vCPUs (AMD EPYC).", "r²SCAN single point, 3 runs (8 atoms): from 15 s (256 k-points) to 16 s (54 k-points, spin-polarised) on 4 vCPUs (AMD EPYC), summing to 46 s.", "r²SCAN relaxation (8 atoms, 120 k-points, 4 steps): 8 s on 16 vCPUs (Intel Xeon).", "r²SCAN single point with band energies (8 atoms, 144 k-points, bands at 224 k-points): 17 s on 16 vCPUs (Intel Xeon).", "r²SCAN single point with band energies (8 atoms, 144 k-points, bands at 18 k-points): 12 s on 4 vCPUs (AMD EPYC).", "Together these used 12 vCPU-minutes."]}}